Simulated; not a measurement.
{"formula": "Na2RhH5", "space_group": "Pnma", "property": "spin–orbit splittings at the band edges", "method": {"name": "r²SCAN with spin–orbit coupling", "program": "dft", "known_error": "In our tests on 11 semiconductors with no atom heavier than tellurium, r²SCAN's split-off energies were typically 5% under the measured ones (in Carrier and Wei, arXiv:cond-mat/0403409), while its gaps are usually too narrow, and its spin splittings have had only one test against measurement (Sakano et al., arXiv:1205.3005)."}, "notes": ["The bands, and so the gap, were made self-consistent with spin–orbit coupling, with no atom moved.", "The crystal has an inversion, which with time reversal keeps every level twofold, so no band's spins are split.", "Coordinates of k are in the reciprocal axes of the conventional cell.", "The remaining notes are on the crystal's structure and ground state.", "The gap in r²SCAN is typically 20 to 30% too narrow, by our tests."], "values": {"r²SCAN_gap_without_the_coupling_eV": 2.88, "r²SCAN_gap_with_the_coupling_eV": 2.79, "valence_top_at": "Γ", "conduction_bottom_at": "near k = (0.31, 0.33, 0)", "valence_spin_splitting_meV": 0, "valence_spin_splitting_coefficient_α_eV_Å": 0, "conduction_spin_splitting_meV": 0, "conduction_spin_splitting_coefficient_α_eV_Å": 0}, "structure": {"cell": {"a": 6.522, "b": 4.945, "c": 10.03}, "sites": [["Na", "4c", 0.0177, 0.25, 0.2109], ["Na", "4c", 0.3336, 0.25, 0.9191], ["Rh", "4c", 0.3347, 0.25, 0.5584], ["H", "4a", 0, 0, 0], ["H", "4c", 0.2004, 0.25, 0.4133], ["H", "4c", 0.456, 0.25, 0.6997], ["H", "8d", 0.1834, 0.0284, 0.6192]], "relaxed_in": "r²SCAN", "starting_structure": "a calculated one from the Alexandria database"}, "ground_state": {"method": "r²SCAN", "program": "dft", "energy_above_hull_meV_per_atom": 3, "magnetic_order": "none"}, "notes_on_the_results": {"notes": ["Without the coupling, the valence edge at Γ has three levels within 117 meV. With it, the second pair of levels there lies 92 meV lower than the first, and the third 174 meV lower. The closest fit to one threefold level has a split-off energy of 108 meV, with the reverse of the coupling's sign in p orbitals. That doesn't count as a value, since without the coupling another level lies only 13 meV beyond them, and may be among those pairs.", "Without the coupling, the conduction edge isn't a threefold level that lies clear of the other bands, so it gets no split-off energy."]}, "run_times": {"this_property": ["r²SCAN+SOC single point with band energies (32 atoms, 36 k-points, with a search for the band edges over many further k-points): 14 s on 16 vCPUs (Intel Xeon)."]}}